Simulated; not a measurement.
{"property": "adsorption energy", "adsorbate": "SiH2(NMe2)2", "adsorbate_name": "bis(dimethylamino)silane", "adsorbate_formula": "C4H14N2Si", "surface": "amorphous SiO₂ with 4.1 OH per nm²", "series": ["Adsorption of the dimethylaminosilanes on amorphous SiO₂ with 4.1 OH per nm², changing the number of amino groups", "Adsorption of the disubstituted silanes, SiH2X2, on amorphous SiO₂ with 4.1 OH per nm², changing the group X", "Adsorption of SiH2(NMe2)2 on hydroxylated amorphous oxides, changing the oxide", "Adsorption of SiH2(NMe2)2 on hydroxylated SiO₂, changing its form and face", "Adsorption of SiH2(NMe2)2 on the metals, nitrides and oxides that meet in selective deposition, changing the surface"], "definition": "The energy of the slab with one adsorbate, less those of the relaxed clean slab and the free adsorbate, so that a negative one means binding. It has no zero-point, thermal or spin–orbit term.", "method": "Plane-wave PAW DFT, with a dipole correction and Gaussian smearing of 0.01 eV, extrapolated to none. r²SCAN+rVV10 relaxed the slabs at a cutoff of 570 eV with the Γ point. rev-vdW-DF2, RPBE-D3, HSE06-D3 and ωB97M-V are self-consistent single points on those structures, at 510 eV (570 for ωB97M-V). D3 is the dftd3 library's, with zero damping for RPBE and Becke–Johnson damping for HSE06. The free adsorbate is in a box, at Γ, relaxed from a conformer that the learned potential OrbMol chose. The DFT code's cutoffs are the middle of a smooth edge, and its single points have its search for lower electronic states. The slab's runs have no spin, and that with the adsorbate was tested for a magnetic state.", "slab": "The slab was cut from a glass that the learned potential PET-MAD-S 1.6 quenched from the melt, and that r²SCAN+rVV10 relaxed to zero stress. Its lower part is held, and the cut bonds there are capped with H or OH. That potential chose which silanols to condense, and annealed the top, and r²SCAN+rVV10 then chose among several forms. Its cell has 60 O, 29 Si and 12 H, and one adsorbate on one side, which is 0.69 per nm².", "search": "The learned potential PET-MAD with D3 and another learned potential proposed poses from 240 starts and 48 further moves. DFT took a few steps in 11 trials, and went on to relax 5. The search was for the whole molecule, and didn't look for its reactions, whose products may lie much lower. One of DFT's starts was a structure from a separate study on the same slab. Whichever whole structure was lowest was relaxed further, with a tolerance of 0.005 eV/Å. Starts were put in contact, so a barrier may lie between the gas and a structure here.", "known_errors": "Against 14 measured energies of small molecules on hydroxylated silica, r²SCAN+rVV10 failed our check. It missed them by 0.51 eV on average (95% of their mean), mostly binding too strongly, and changes between like cases by 0.30 eV (326%). The other methods' errors in the energies were 83% in rev-vdW-DF2, 78% in RPBE-D3, 101% in HSE06-D3 and 93% in ωB97M-V. All but one of those cases set a powder against the best site of a small patch of glass, which has deep hollows and strained Si. They leave out additions across a Si–O bond, by a rule made after the first results. On quartz, the one crystal, r²SCAN+rVV10's error was 5%. None of those adsorbates had Si. In 76 adsorptions of molecules on silicon and, less often, its oxide and nitride, mostly weak ones, the mean differences from our values corrected to CCSD(T) were 8% (0.05 eV) for r²SCAN+rVV10, 10% for rev-vdW-DF2, 12% for ωB97M-V, 15% for RPBE-D3 and 17% for HSE06-D3. In 70 random cases, two searches that were at least as thorough as this one differed by over 0.05 eV in five (by up to 1.2 eV, or about 50%), and in a sixth only one of them found a minimum with the molecule whole. So a lower structure is missed in a few per cent or more. In 25 cases, 1.3 to 2 times the area moved the energy by 0.02 eV on average (1%), and 0.19 at most. In 27 cases on nine crystalline faces, a slab half as thick again moved it by 0.01 eV on average (1%) and 0.08 at most, but on rutile TiO₂(110) the thickness moved it by up to 0.3 eV (12%). ", "notes": ["This is one patch of 1.5 nm² of one glass, whose sites differ from each other and from other patches'. It has strained small rings, and hollows about 5 Å deep.", "The energies here count from a higher, metastable form."], "adsorption_energy_eV": {"r²SCAN+rVV10": -1.12, "rev-vdW-DF2": -1.08, "RPBE-D3": -1.13, "HSE06-D3": -1.13, "ωB97M-V": -1.06}, "agreement": "The 5 functionals agree on the sign. They span 0.07 eV, or 6% of r²SCAN+rVV10's value.", "log10_of_the_desorption_rate_per_s": {"about": "Only an estimate, which takes the binding energy for the barrier. Its prefactor of 1e16 per second is assumed, and could be off by two or three powers of ten. Each 0.1 eV of error in the energy is about another, and r²SCAN+rVV10 mostly binds too strongly, so the true rate is probably higher, and may lie outside the range. A reaction may come first.", "150 °C": {"r²SCAN+rVV10": 3, "range_over_the_functionals": [3, 3]}, "300 °C": {"r²SCAN+rVV10": 6, "range_over_the_functionals": [6, 7]}}, "in_r²SCAN+rVV10": {"geometry": {"about": "A bond here is a distance within 0.4 Å of the sum of two covalent radii, or 0.3 Å with H.", "binding": "No atom of it is within bonding distance of the surface. It accepts 2 hydrogen bonds.", "hydrogen_bonds_ang": [{"surface O–H···N": 1.64}, {"surface O–H···N": 1.77}], "height_of_its_lowest_C_over_the_outermost_O_ang": -0.44, "its_most_changed_bonds_free_and_adsorbed_ang": {"Si–N": [[1.712, 1.752], [1.712, 1.737]], "C–N": [[1.446, 1.477], [1.448, 1.475], [1.446, 1.47], [1.448, 1.47]]}, "largest_move_in_the_slab_but_for_H_ang": {"O": 0.26}, "shortest_distance_to_its_periodic_images_ang": 6.69}, "parts_of_the_energy_eV": {"straining_the_slab": 0.25, "straining_the_adsorbate": 0.2, "joining_the_two_in_those_shapes": -1.57}, "rVV10's_term_within_the_whole_eV": -0.36, "bader_charges_e": {"net_on_the_adsorbate's_atoms": 0.15, "at_its_closest_bonds_before_and_after": {"surface H (which had bonds to 1 O)": [0.62, 0.63], "adsorbate N (which had bonds to 2 C and 1 Si)": [-1.54, -1.5]}}, "dipole_of_the_free_adsorbate_debye": 0.91, "shift_of_the_vacuum_level_on_adsorption_eV": -0.59, "other_relaxed_structures": [{"binding": "No atom of it is within bonding distance of the surface. It accepts 1 hydrogen bond.", "energy_from_the_same_zero_eV": -1.03}, {"binding": "No atom of it is within bonding distance of the surface, and it has no ordinary hydrogen bond.", "energy_from_the_same_zero_eV": -0.89}], "structure": {"about": "In Å, from the slab's nearest atom, with z along the outward normal.", "cell_ang": [[12.048, 0.0, 0.0], [-0.184, 12.041, 0.0], [0.0, 0.0, 32.0]], "adsorbate": ["Si 0.87 -1.60 2.11", "H 1.95 -2.53 2.52", "H 0.68 -0.52 3.11", "C -1.84 -1.82 1.94", "N -0.56 -2.55 1.91", "C -0.65 -3.80 2.67", "H -1.73 -0.85 1.45", "H -2.61 -2.38 1.42", "H -2.17 -1.65 2.97", "H -1.45 -4.42 2.27", "H 0.28 -4.36 2.59", "H -0.86 -3.62 3.73", "C 2.21 0.37 0.81", "N 1.30 -0.78 0.62", "C 1.82 -1.68 -0.43", "H 2.33 0.89 -0.15", "H 1.80 1.07 1.53", "H 3.21 0.05 1.14", "H 1.14 -2.52 -0.58", "H 2.81 -2.06 -0.17", "H 1.90 -1.13 -1.37"], "nearest_atoms_of_the_slab": ["H 0.00 0.00 0.00", "H -0.66 -3.37 0.34", "H -2.60 0.14 -0.33", "O -0.67 -4.05 -0.38", "O 1.80 -0.17 -3.54", "O -0.80 0.53 -0.35", "O -4.70 -1.96 0.01", "H -4.40 -1.04 -0.10", "O 2.07 2.42 -2.46", "O -3.53 0.32 -0.56", "O 0.27 2.98 -0.73", "O 2.05 -2.83 -3.93", "O -3.17 -3.75 -1.30", "Si 1.40 -1.44 -4.50", "O -1.21 -2.93 -2.74", "Si 1.28 1.38 -3.43", "Si -1.63 -4.06 -1.66", "Si -4.56 -2.88 -1.28", "Si -0.73 1.82 -1.32", "Si 1.27 3.70 -1.79", "O -0.23 1.40 -2.83", "O -0.21 -1.48 -4.61"]}}, "orbital_levels_from_the_vacuum_eV": {"about": "A thin slab's edges differ from a thick crystal's, and may be those of either face. An empty level within 1.2 eV of the vacuum is left out.", "r²SCAN+rVV10": {"clean_slab_over_the_whole_zone": {"highest_filled": -8.15, "lowest_empty": -1.94}, "free_adsorbate": {"highest_filled": -5.19}, "with_the_adsorbate_on_the_mesh": {"highest_filled": -6.32, "lowest_empty": -1.32, "shares_of_those_on_the_adsorbate": [0.87, 0.05]}}, "HSE06": {"clean_slab_over_the_whole_zone": {"highest_filled": -9.09, "lowest_empty": -1.75}, "free_adsorbate": {"highest_filled": -5.87}, "with_the_adsorbate_on_the_mesh": {"highest_filled": -7.01, "shares_of_those_on_the_adsorbate": [0.88]}}}, "runs_below": "They are those on the slab with its adsorbate, and any that ran out of memory. The references' had like inputs, and are left out with their warnings. The first steps were stopped after six on purpose, which the DFT code can call a failure.", "run_times": ["relaxations with a learned potential, and not DFT (122 atoms): 68 s on one shared H100.", "search for poses with the learned potential PET-MAD-S 1.6.0 and D3 (122 atoms): 1,237 s on 16 vCPUs (Intel Xeon).", "r²SCAN+rVV10 first steps from several poses in the DFT code, 3 runs (122 atoms): 151 to 313 s each on 8 vCPUs (AMD EPYC).", "r²SCAN+rVV10 relaxation, 6 runs (122 atoms): 69 to 538 s each on 8 vCPUs (AMD EPYC, AMD EPYC 9755, Intel Xeon).", "r²SCAN+rVV10 single point, 3 runs (122 atoms): 134 to 292 s each on 8 vCPUs (AMD EPYC, AMD EPYC 9755).", "rev-vdW-DF2 and RPBE single points (122 atoms): 52 s on 8 vCPUs (AMD EPYC 9755).", "HSE06 single point (122 atoms): 505 s on 8 vCPUs (AMD EPYC 9755).", "run in the DFT code that needed more memory: 460 s on 8 vCPUs (AMD EPYC 9755).", "ωB97M-V single point (122 atoms): 896 s on 16 vCPUs (AMD EPYC 9755)."]}